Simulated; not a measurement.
{"formula": "Ba2In3Ga", "space_group": "Cm", "property": "orbital make-up of the electronic states", "method": {"name": "r²SCAN, with Löwdin's projections of the states", "program": "our DFT code", "known_error": "In our tests on 61 crystals, our DFT code and VASP agreed within 0.05 eV on a centre and 1 point on a share nine times in ten, but another choice of orbitals often changes a share by 10 to 60% of itself, and typically moves a centre by 0.1 eV, or by 0.3 for an early metal's d and 0.7 for a metal's p."}, "notes": ["Our DFT code projects the states on free atoms' orbitals, made orthogonal by Löwdin's method, and our own script averages over energy, so counts and shares are approximate.", "A shell's centre is the mean energy of the middle 80% of its filled states, over all its element's atoms, and its marks are the means around their 10% and 90% points. Its count includes its share of the bonds, so a formally empty shell has one too.", "Energies are from the Fermi level, and states are counted down to −17 eV. A shell may have gaps between its marks, so its centre is a mean and needn't be a level. Weight in a distant band can pull a mark far out, and the centre too.", "Densities of states are of both spins, and are converged to about 5%, except beside narrow peaks and in dips. Those at the Fermi level are averaged over about 0.1 eV, so beside a steep edge they take in its tail.", "The rest of the states lies in shells that aren't named, such as most elements' outer s, or in no orbital, as between the atoms. Most metals' empty p shells aren't projected on, so their neighbours' counts and shares take in part of that weight.", "The empty d shell of Ba is projected on for the shares, and not for the counts.", "The d shell of Ba is wide enough to take in part of the neighbours' states, so its weight at the Fermi level can be too high.", "These states are calculated without spin–orbit coupling, which would split Ba 5p and In 5p."], "values": {"filled_shells": {"Ba 5p": {"electrons_per_atom": 5.9, "centre_eV": -14.26, "lower_mark_eV": -14.6, "upper_mark_eV": -13.8}, "In 5s": {"electrons_per_atom": 1.2, "centre_eV": -5.7, "lower_mark_eV": -7.8, "upper_mark_eV": -2.9}, "In 5p": {"electrons_per_atom": 2.5, "centre_eV": -2.41, "lower_mark_eV": -7.7, "upper_mark_eV": -0.7}, "Ga 4s": {"electrons_per_atom": 1.3, "centre_eV": -6.22, "lower_mark_eV": -7.9, "upper_mark_eV": -3.1}, "Ga 4p": {"electrons_per_atom": 2.5, "centre_eV": -2.35, "lower_mark_eV": -7.0, "upper_mark_eV": -0.7}}, "states_at_the_fermi_level_per_eV_per_atom": 0.18, "mean_states_per_eV_per_atom_in_ranges_from_the_fermi_level": {"−1.5 to 0 eV": 0.49, "−0.3 to 0 eV": 0.18, "0 to 0.3 eV": 0.14, "0 to 1.5 eV": 0.65}, "shares_at_the_fermi_level_percent": {"In 5p": 38, "Ba 5d": 29, "Ga 4p": 13, "In 5s": 9, "Ga 4s": 4, "the rest": 7}, "states_at_the_fermi_level_per_eV_per_atom_of_its_element": {"Ba 5d": 0.16, "In 5s": 0.031, "In 5p": 0.14, "Ga 4s": 0.047, "Ga 4p": 0.14}}, "structure": {"cell": {"a": 11.943, "b": 5.184, "c": 8.413, "beta": 134.51}, "sites": [["Ba", "2a", 0, 0, 0], ["Ba", "2a", 0.4983, 0, 0.3987], ["In", "2a", 0.1876, 0, 0.7876], ["In", "2a", 0.6755, 0, 0.964], ["In", "2a", 0.8205, 0, 0.4374], ["Ga", "2a", 0.3249, 0, 0.6135]], "relaxed_in": "r²SCAN", "starting_structure": "a calculated one from the Alexandria database"}, "ground_state": {"method": "r²SCAN", "program": "our DFT code", "energy_above_hull_meV_per_atom": 22, "magnetic_order": "none"}, "notes_on_the_results": {"notes": ["Within 1.5 eV of the Fermi level the density of states, per eV and atom and averaged over about 0.1 eV, is highest (0.97) at +0.90 eV. Within 1.5 eV of the Fermi level it is lowest (0.13) at +0.20 eV."]}, "run_times": {"this_property": ["Our DFT code, r²SCAN single point with density of states, 2 runs (6 atoms, 8×8×8 k-mesh, 15×15×15 k-mesh for the density of states): 72 to 92 s each on 16 vCPUs (AMD EPYC).", "Of these, the runs added for the analysis of the shells (methods run: r²SCAN) used 19 vCPU-minutes.", "Of these, the runs added for the analysis of the Fermi level (methods run: r²SCAN) used 25 vCPU-minutes.", "A calculation may also rest on runs that weren't added for it."]}}